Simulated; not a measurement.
{"formula": "ErCoSi", "space_group": "Pnma", "property": "magnetic ordering temperature, exchange couplings and magnons", "method": {"name": "r²SCAN linear response, with a classical Monte Carlo", "program": "Our DFT code and UppASD 6.0.2"}, "notes": ["The spins are turned slightly, with all the electrons free to relax, and the energy is mapped on E = −Σ J e·e over pairs of unit vectors, so a positive J favours parallel spins.", "The Curie–Weiss temperature is much rougher than an ordering temperature, and can have the wrong sign where couplings compete.", "A coupling's neighbours are the number of such pairs that an atom of its first site has, on average.", "The remaining notes are on the crystal's structure and ground state.", "Er is calculated as trivalent, with its 4f electrons held in the core, so their moment and levels are left out. Its PAW file is pslibrary's, regenerated with an added f projector that was set by agreement with VASP.", "r²SCAN can give a metal moments that are too large, or that the real one lacks, and can choose the wrong order."], "caution": "Some of these results are doubtful; see the notes after them.", "structure": {"cell": {"a": 6.807, "b": 4.165, "c": 6.856}, "sites": [["Er", "4c", 0.019, 0.25, 0.1929], ["Co", "4c", 0.3473, 0.25, 0.9322], ["Si", "4c", 0.1957, 0.25, 0.6042]], "relaxed_in": "r²SCAN", "starting_structure": "a calculated one from the Materials Project"}, "values": {"neel_temperature_without_4f_moments_K": 189, "mean_field_temperature_without_4f_moments_K": 279, "curie_weiss_temperature_without_4f_moments_K": -202, "model_keeps_the_order": true, "magnon_bandwidth_meV": 367, "fastest_magnon_speed_km_per_s": 79, "mean_spins_with_what_they_induce_μB": {"Co": 0.74}, "chief_couplings": [{"pair": "Co–Co", "distance_Å": 3.09, "neighbours": 2, "spins": "parallel", "J_meV": 16.6}, {"pair": "Co–Co", "distance_Å": 4.17, "neighbours": 2, "spins": "parallel", "J_meV": -12.4}, {"pair": "Co–Co", "distance_Å": 4.22, "neighbours": 4, "spins": "opposed", "J_meV": -10.7}, {"pair": "Co–Co", "distance_Å": 4.22, "neighbours": 2, "spins": "opposed", "J_meV": -4.0}, {"pair": "Co–Co", "distance_Å": 5.53, "neighbours": 2, "spins": "opposed", "J_meV": 0.7}, {"pair": "Co–Co", "distance_Å": 5.93, "neighbours": 4, "spins": "opposed", "J_meV": -1.8}, {"pair": "Co–Co", "distance_Å": 6.65, "neighbours": 2, "spins": "parallel", "J_meV": 1.0}, {"pair": "Co–Co", "distance_Å": 6.8, "neighbours": 4, "spins": "opposed", "J_meV": -1.2}, {"pair": "Co–Co", "distance_Å": 6.8, "neighbours": 2, "spins": "parallel", "J_meV": 0.4}]}, "measured": ["The measured magnetic order of its Er atoms is ferromagnetic, at low temperature (quoted by Zhang and Shen, arXiv:1510.03503, 2015). The calculation holds the 4f electrons of Er in the core, and so leaves out their moments.", "The measured Curie temperature of its Er atoms is 5.5 K (quoted by Zhang and Shen, arXiv:1510.03503, 2015). The calculation holds the 4f electrons of Er in the core, and so leaves out their moments.", "A real order can be non-collinear, or repeat over a longer distance than any of the few arrangements that are calculated."], "ground_state": {"method": "r²SCAN", "program": "our DFT code", "energy_above_hull_meV_per_atom": null, "magnetic_order_without_4f_moments": "antiferromagnetic"}, "notes_on_the_results": {"notes": ["The state that began with all its spins parallel has moments of quite other sizes, and lies 27 meV per spin above this order in r²SCAN, which is far less than in the model. So its spins don't follow the model, and none of these values can be relied on.", "In this calculation it is a metal. The 4f spins of Er are left out, since those electrons are held in the core. So these results are for the other spins alone. In the real crystal the 4f spins couple to those, which can change the order, its temperature and its magnons, most where the other spins' own couplings are weak.", "All of one atom's couplings add up to: Co +72.2 meV. In such a sum each counts as positive where it favours this order. The model fades them out between 12 and 24 Å, and each sum is of the faded ones, though the chief couplings are given whole. In the model, parallel spins lie 62 meV per spin above this order, with the structure held.", "In the model this order is stable against every small turn, so no spiral, canting or other order lies lower.", "Moments this small change their size as they turn, which the model leaves out, so the temperatures may be wrong by a factor of two or more. Couplings that oppose this order cancel 37% of those that favour it. The Monte Carlo's figure is sensitive to errors in that share.", "The magnons are from linear spin-wave theory without anisotropy. The long waves' speed in the slowest direction couldn't be settled. The higher magnons would be broadened by the electrons' spin flips. The model holds these small moments at a fixed size, so its magnons may be far off.", "The response is on a k-mesh of 500 points, with a smearing of 0.1 eV.", "A metal's distant couplings converge slowly. In our test on 142 metals of up to 16 atoms, by the force theorem, a k-mesh 1.5 times as fine, with the couplings faded out by 36 Å, changed the mean-field temperature by a median 1%. It changed those stiffnesses and magnon speeds that we would give as values by a median 3%, and one in ten by over 14%, and it reversed the order's stability against small turns in 9 of the metals.", "The remaining notes are on the crystal's structure and ground state.", "The energy above the hull isn't given, since it didn't pass our checks."]}, "run_times": {"this_property": ["Our DFT code, r²SCAN single point (12 atoms, 72 k-points, spin-polarised, light settings): 16 s on 4 vCPUs (AMD EPYC).", "Our DFT code, r²SCAN single point with exchange couplings (12 atoms, 500 k-points, spin-polarised): 5.6 min on 16 vCPUs (Intel Xeon).", "UppASD, classical Heisenberg Monte Carlo temperature scan with the model's ground state and spin waves (4 spins and 2,376 couplings per cell, supercells of some thousands of spins): 6.7 min on 4 vCPUs (AMD EPYC).", "Together these used 2.0 vCPU-hours."]}}